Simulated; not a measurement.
{"formula": "GdRu2SiP", "space_group": "I4mm", "property": "electric field gradients and quadrupole couplings", "method": {"name": "r²SCAN", "program": "dft", "known_error": "In our tests on 74 crystals, none a known magnet or with a U, 83 quadrupole couplings lay typically 10% from the measured ones, but small ones can be far off, and in four salts with nearly degenerate d orbitals Fe's Mössbauer splittings were mostly 1.6 to 3 times too large."}, "notes": ["The gradients are for atoms at rest. Vzz is the tensor's principal value of largest size. A coupling is the size of eQVzz/h, for the isotope's tabulated quadrupole moment Q (Stone, IAEA, INDC(NDS)-0833, 2021).", "Spin–orbit coupling is left out, which can move the gradients at and beside Gd. In our tests it moved some heavy elements' by next to nothing, and Bi's in Bi₂Se₃ by over half.", "The gradient at Gd is less sure than the known error says: in our tests on three metals, Gd's was 0.4 to 1.6 times the measured one.", "The gradients are those of the magnetic state, whose order, uneven filling of the orbitals or slight distortion can give a site a gradient or an asymmetry that the structure's symmetry forbids. Where it makes a site's atoms differ, the largest is given. An NQR line leaves out the hyperfine field of that order, which would split it.", "The remaining notes are on the crystal's structure and ground state.", "r²SCAN can choose the wrong magnetic order in a metal."], "caution": "Some of these results are doubtful; see the notes after them.", "structure": {"cell": {"a": 4.104, "c": 9.613}, "sites": [["Gd", "2a", 0, 0, 0], ["Ru", "4b", 0, 0.5, 0.2457], ["Si", "2a", 0, 0, 0.3695], ["P", "2a", 0, 0, 0.6296]], "relaxed_in": "r²SCAN", "starting_structure": "a calculated one from the Open Quantum Materials Database"}, "values": {"sites": {"Gd": {"Vzz_1e21_V_per_m2": -14.0, "asymmetry": 0.01, "Vzz_axis": "along c", "isotope": "155Gd", "quadrupole_coupling_size_MHz": 429, "highest_NQR_line_MHz": 215}, "Ru": {"Vzz_1e21_V_per_m2": 2.64, "asymmetry": 0.48, "isotope": "101Ru", "quadrupole_coupling_size_MHz": 29.4, "highest_NQR_line_MHz": 8.46}, "Si": {"Vzz_1e21_V_per_m2": 2.99, "asymmetry": 0.0}, "P": {"Vzz_1e21_V_per_m2": 2.56, "asymmetry": 0.0}}}, "ground_state": {"method": "r²SCAN", "program": "dft", "energy_above_hull_meV_per_atom": 0, "magnetic_order": "antiferromagnetic"}, "notes_on_the_results": {"notes": ["At Ru, Si and P, a coarser mesh of k-points may change the gradient by up to a quarter, or by 0.04 × 10²¹ V/m² where it is small."]}, "run_times": {"this_property": ["r²SCAN single point with electric field gradients, 2 runs (10 atoms, spin-polarised): 98 s (1,152 k-points) and 3.1 min (2,800 k-points) on 16 vCPUs (AMD EPYC)."]}}